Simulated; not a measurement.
{"formula": "AlAs", "space_group": "F-43m", "property": "the gap in a hybrid made for molecules, with unscreened exchange at long range", "method": {"name": "a long-range corrected hybrid, starting from the crystal as relaxed in r²SCAN", "program": "dft", "settings": {"hybrid": "LC-wPBE"}, "run_in": "LC-ωPBE", "as_run": ["The DFT code calculated the crystal as relaxed in r²SCAN, with no atom moved, in LC-ωPBE, which has no exact exchange at short range and 100% at long range, on PBE."], "in_general": "CAM-B3LYP (Yanai et al., 2004) and LC-ωPBE (Vydrov and Scuseria, 2006) lack a crystal's screening. Spin–orbit coupling and zero-point motion are left out. Allowing for those, in our tests CAM-B3LYP's gaps were 1 to 3 eV too wide in semiconductors and main-group oxides, and LC-ωPBE's 4 to 5, reaching 5 and 7 with partly filled d shells. CAM-B3LYP was within about 1 eV in alkali halides and alkaline-earth fluorides. The DFT code gives the levels and the moments. Our own scripts find the band edges, taking levels between the k-mesh's points from a like hybrid of shorter range."}, "notes": ["The DFT code calculated the crystal as relaxed in r²SCAN, with no atom moved, in LC-ωPBE, which has no exact exchange at short range and 100% at long range, on PBE."], "values": {"band_gap_by_LC-ωPBE_in_eV": 6.3}, "structure": {"cell": {"a": 5.678}, "sites": [["Al", "4a", 0, 0, 0], ["As", "4c", 0.25, 0.25, 0.25]], "relaxed_in": "r²SCAN", "starting_structure": "a measured one from the Crystallography Open Database"}, "notes_on_the_results": {"notes": ["Band gap (LC-ωPBE): 6.30 eV, indirect, from Γ to X. The least direct gap is 7.40 eV, at Γ. r²SCAN's own gap is 1.81 eV, and its least direct gap is 2.63 eV."]}, "run_times": {"this_calculation": ["LC-ωPBE single point (2 atoms, 6×6×6 k-mesh): 3 s on 16 vCPUs (Intel Xeon).", "The DFT code, double-range-separated hybrid single point with band energies (2 atoms, 6×6×6 k-mesh, bands at 1 k-point): 5 s on 16 vCPUs (Intel Xeon).", "Together these used 2.1 vCPU-minutes."]}}